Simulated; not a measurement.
{"formula": "Na2TlInSe4", "space_group": "I-4", "property": "Bader charges", "method": {"name": "r²SCAN+rVV10, with Bader's analysis of the density", "program": "our DFT code", "known_error": "In our tests on over 100 crystals, our DFT code's and VASP's mean charges of an element differed by 0.01 e in the median, and by about 0.3 e at most, in perchlorates, where our DFT code's match a calculation with all the electrons."}, "notes": ["A Bader charge is not an oxidation state: in a salt it's usually smaller, and in an alloy it also counts how the atoms share the space.", "Our own script averages the atoms' charges, and gives any maximum of the density on a bond between two like atoms of a non-metal or metalloid to those atoms.", "The values leave out spin–orbit coupling.", "The remaining notes are on the crystal's structure and ground state.", "The gap in r²SCAN+rVV10 is typically 20 to 30% too narrow, by our tests."], "structure": {"cell": {"a": 6.863, "c": 10.214}, "sites": [["Na", "2a", 0, 0, 0], ["Na", "2c", 0, 0.5, 0.25], ["Tl", "2b", 0, 0, 0.5], ["In", "2d", 0, 0.5, 0.75], ["Se", "8g", 0.2204, 0.2547, 0.6281]], "relaxed_in": "r²SCAN+rVV10", "starting_structure": "a calculated one from the Alexandria database"}, "values": {"mean_charges_e": {"Na": 0.85, "Tl": 0.78, "In": 1.16, "Se": -0.91}, "mean_basin_volumes_Å3": {"Na": 10.9, "Tl": 26.1, "In": 21.1, "Se": 42.9}}, "ground_state": {"method": "r²SCAN+rVV10", "program": "our DFT code", "energy_above_hull_meV_per_atom": 37, "magnetic_order": "none"}, "run_times": {"this_property": ["Our DFT code, r²SCAN+rVV10 single point with Bader charges (8 atoms, 200 k-points): 33 s on 4 vCPUs (Intel Xeon)."]}}